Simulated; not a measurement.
{"formula": "V3O4F2", "space_group": "Pc", "property": "magnetic ground state among collinear orders", "method": {"name": "r²SCAN+U (U = 1 eV on V)", "program": "dft", "known_error": "On oxides and halides with a U in our tests, it told rightly whether a magnet has a net moment or is an antiferromagnet in 158 of 184, missed measured ordered moments by 0.3 μB on average, and gave an order to 10 of 11 that really have none. Its competing phases and elements may have used any of our builds. Put on one zero, their energies agreed within 0.13 meV per atom in nine of ten, but about one magnetic run in fifty ended in another state."}, "notes": ["The moments are spins alone, and a site's is that within a sphere whose radius is about 0.4 of its atom's shortest bond.", "A label such as V1 counts that element's sites, in the structure's order.", "In our tests on oxides, the gap in r²SCAN with a U missed measured ones by 0.5 eV on average, and was about as often too wide as too narrow."], "caution": "Some of these results are doubtful; see the notes after them.", "values": {"magnetic_order": "ferromagnetic", "kind_of_order_is_decided_in_this_method": true, "net_moment_μB_per_formula_unit": 5.0, "magnetisation_T": 0.61, "site_moments_μB": {"V1": 0.94, "V2": 1.4, "V3": 1.57, "O1": -0.1, "O2": -0.04, "O3": -0.05, "O4": -0.07}, "list_of_orders": [{"order": "parallel spins", "energy_meV_per_magnetic_atom": 0}, {"order": "spins opposed in all of the V1–V2 pairs at 2.91 Å, none of the V1–V3 pairs at 3.12 Å, none of the V2–V3 pairs at 3.16 Å, none at 3.34 Å, none of the V1–V2 pairs at 3.42 Å, none at 3.45 Å and none of the V1–V3 pairs at 3.50 Å", "energy_meV_per_magnetic_atom": 15.5}, {"order": "spins opposed in none of the V1–V2 pairs at 2.91 Å, none of the V1–V3 pairs at 3.12 Å, all of the V2–V3 pairs at 3.16 Å, none at 3.34 Å, none of the V1–V2 pairs at 3.42 Å, none at 3.45 Å and all of the V1–V3 pairs at 3.50 Å", "energy_meV_per_magnetic_atom": 19.5}]}, "structure": {"cell": {"a": 4.561, "b": 4.582, "c": 10.239, "beta": 116.73}, "sites": [["V", "2a", 0, 0.2237, 0], ["V", "2a", 0.2332, 0.2706, 0.3145], ["V", "2a", 0.6183, 0.2533, 0.6597], ["O", "2a", 0.2418, 0.0589, 0.4894], ["O", "2a", 0.2997, 0.448, 0.1511], ["O", "2a", 0.9097, 0.0648, 0.1555], ["O", "2a", 0.9726, 0.4316, 0.8285], ["F", "2a", 0.5792, 0.0426, 0.8296], ["F", "2a", 0.6408, 0.4563, 0.484]], "relaxed_in": "r²SCAN+U (U = 1 eV on V)", "starting_structure": "a calculated one from the Materials Project"}, "ground_state": {"method": "r²SCAN+U", "program": "dft", "energy_above_hull_meV_per_atom": 7}, "notes_on_the_results": {"notes": ["By their coarse meshes of k-points, the list's energies can be several meV off.", "The crystal's structure is within 0.1 Å of space group P2_1/c.", "Another structure of this formula, one from the Materials Project in space group Pmn2_1, lies 5 meV per atom below the crystal.", "This is the lowest state found from 34 collinear starts. The list's distances and energies, per V, are from rougher runs with fewer k-points, on the structure relaxed from parallel spins. With the two compared states relaxed and with the full k-points, the best other state lies 10.7 meV per V higher. The gap depends on the magnetic order: on the k-points of the final runs in r²SCAN+U, an order with opposed spins at +10.7 meV per V has a gap about 0.4 eV wider than the given order's. The list leaves out further states, from +19.5 up.", "The electrons with a U may settle in several states, and this is the lowest that a search found in this cell."]}}